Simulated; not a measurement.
{"formula": "MgO", "space_group": "Pm-3m", "property": "spin–orbit splittings at the band edges", "method": {"name": "r²SCAN with spin–orbit coupling", "program": "dft", "known_error": "In our tests on 11 semiconductors with no atom heavier than tellurium, r²SCAN's split-off energies were typically 5% under the measured ones (in Carrier and Wei, arXiv:cond-mat/0403409), while its gaps are usually too narrow, and its spin splittings have had only one test against measurement (Sakano et al., arXiv:1205.3005)."}, "notes": ["The bands, and so the gap, were made self-consistent with spin–orbit coupling, with no atom moved.", "The crystal has an inversion, which with time reversal keeps every level twofold, so no band's spins are split.", "The remaining notes are on the crystal's structure and ground state.", "The gap in r²SCAN is typically 20 to 30% too narrow, by our tests."], "structure": {"cell": {"a": 2.623}, "sites": [["Mg", "1a", 0, 0, 0], ["O", "1b", 0.5, 0.5, 0.5]], "relaxed_in": "r²SCAN", "starting_structure": "a calculated one from the Open Quantum Materials Database"}, "values": {"r²SCAN_gap_without_the_coupling_eV": 3.49, "r²SCAN_gap_with_the_coupling_eV": 3.49, "valence_top_at": "M", "conduction_bottom_at": "Γ", "valence_spin_splitting_meV": 0, "valence_spin_splitting_coefficient_α_eV_Å": 0, "conduction_spin_splitting_meV": 0, "conduction_spin_splitting_coefficient_α_eV_Å": 0}, "measured": ["Measured on MgO (rocksalt, Fm-3m): band gap 7.5 eV (approximate value).", "Measured on MgO (Fm-3m): band gap 7.8 eV.", "Measured on MgO (phase not stated): band gap 7.8 eV (bulk value, approximate)."], "ground_state": {"method": "r²SCAN", "program": "dft", "energy_above_hull_meV_per_atom": 810, "magnetic_order": "none"}, "notes_on_the_results": {"notes": ["Without the coupling, neither edge is a threefold level that lies clear of the other bands, so no split-off energy is given.", "The remaining notes are on the crystal's structure and ground state.", "The crystal lies 810 meV per atom above another structure of this formula, a measured one (COD 9006768) in space group Fm-3m."]}, "run_times": {"this_property": ["r²SCAN+SOC single point with band energies (2 atoms, 500 k-points, with a search for the band edges over many further k-points): 5 s on 4 vCPUs (AMD EPYC)."]}}